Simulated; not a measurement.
{"compound": "Ga(hmds)2(C7H13N)H", "formula": "C19H50GaN3Si4", "g_per_mol": 502.7, "ligands_with_charges_guessed_from_their_bond_lengths": {"hmds": "C[Si](C)(C)[N-][Si](C)(C)C, bound by 1 N", "C7H13N": "C1CN2CCC1CC2, bound by 1 N", "H": "[H-], bound by 1 H"}, "crystal": "The start is a measured structure (at 173 K, Bing Luo et al., 2000, doi:10.1021/ic9910110; COD 4320868). As it's used here, it's in P-1 and is made of molecules, with 2 C19H50GaN3Si4 in a primitive cell.", "method": "Plane-wave PAW DFT in VASP 6.6.1, at 520 eV, without spin–orbit coupling. rev-vdW-DF2 relaxed the crystal, with its cell and in its starting symmetry unless a mode at Γ proved clearly unstable, and the free molecule. r²SCAN-D4, r²SCAN+rVV10 and, in all but the dearest crystals, PBE0-D4 are single points on those structures. The compound is taken to stay this crystal and to evaporate whole: melting, other crystal forms, the loss of a ligand and decomposition weren't calculated, so a value doesn't show that it can be sublimed. Each molecule is in a cube that keeps it over 9 Å from its images, with a dipole correction. The crystal's k-mesh is 2×2×2 for its energies, in a primitive cell of 10.8×11.2×11.9 Å, and repeats over at least 10.5 Å for its relaxation. PBE0's exact exchange is cut off at 7 Å in both phases. No larger or smaller molecule was tried in the vapour. Its vibrations weren't calculated, so it has no vapour pressure, and the crystal's stability is untested.", "known_errors": ["In a check against measurements, rev-vdW-DF2 met our marks for enthalpies and temperatures, but missed our mark for changes between like compounds. They're mostly halides, carbonyls, cyclopentadienyls and β-diketonates, with no amide or alkoxide. Some vibrations, single points and gases' shapes were redone after its first scores.", "On 69 measured crystals the enthalpy's mean error was 13% in rev-vdW-DF2, 13% in r²SCAN-D4, 19% in r²SCAN+rVV10 and 11% in PBE0-D4, with biases of +8%, +3%, +17% and +3%. Part of that is the measurements', as two of one compound differ by 13% on average, in the 39 that have several. In rev-vdW-DF2 the change between 92 like pairs was off by 14 kJ/mol (81% of its mean size), with the right sign in 40 of the 53 changes of 10 kJ/mol or more.", "On 29, the kelvins at which a measured pressure is reached were off by 8%, 12%, 8% and 12%, in that order of methods, and the pressures by a mean 1.0, 1.6, 1.0 and 1.7 powers of ten. For the 16 metal-organics, hypothetical packings included, log10 of the calculated pressure over the measured one averaged +1.2, +1.9, +0.1 and +2.4, and 9 M(acac)3's entropies of sublimation were 12 to 20% too high, which r²SCAN+rVV10's high enthalpies offset.", "Hypothetical packings were off by 24% in 25 enthalpies and 15% in 6 temperatures, in rev-vdW-DF2. The worst temperature, ZrBr4's, was off by -44%.", "A second DFT program, our DFT code, repeated 44 early crystals' static energies on the same structures. It differed by a mean 1.5% in r²SCAN+rVV10, but was always lower in rev-vdW-DF2: by 4 to 7% for compounds with carbon, and by up to 18% for halides.", "In small crystals, 680 eV (six tested) or finer grids (five) moved the static energies by 0.6% at most. Another 3 Å on the least vacuum and the mesh's least repeat (eleven) moved them by up to 0.3%, or 2% in SbI3. A larger cell for the vibrations moved six crystals' entropies by up to 1.6%, and their lowest optical modes by up to 7%, but in 39 whose first cell had forces of over 0.04 eV/Å it moved the entropy by up to 6%, and in 17 of those a low mode by 10 to 58%. ", "For a random 30 early molecules of over 35 atoms, a longer search of the gas's shapes, from another seed, gained at most 0.6 kJ/mol (0.3% of the static energy). "], "spin": {"net_unpaired_electrons": "0", "about": "No other spin of the crystal's own molecule was calculated."}, "sublimation": [{"change": "Ga(hmds)2(C7H13N)H, crystal → Ga(hmds)2(C7H13N)H, gas", "static_energy_kJ_per_mol": {"rev-vdW-DF2": 148.4, "r²SCAN-D4": 130.8, "r²SCAN+rVV10": 146.9, "PBE0-D4": 127.9, "range": "20.5 kJ/mol, 15% of their mean size"}, "enthalpy_at_298_K_kJ_per_mol_guessed_as_2RT_less": {"rev-vdW-DF2": 143.4, "r²SCAN-D4": 125.8, "r²SCAN+rVV10": 141.9, "PBE0-D4": 123.0, "range": "20.4 kJ/mol, 15% of their mean size"}}], "parts_of_the_first_static_energy_kJ_per_mol": {"parting_the_rigid_molecules_in_rev-vdW-DF2": 154.6, "their_relaxing_in_the_gas_in_rev-vdW-DF2": -6.3, "the_D4_term_of_r²SCAN-D4": 92.9, "the_D4_term_of_PBE0-D4": 140.6}, "in_rev-vdW-DF2": {"mean_bonds_Å": {"measured": {"Ga–N": 1.984}, "relaxed_crystal": {"Ga–N": 1.994}, "gas": {"Ga–N": 1.999}}, "crystal": {"density_g_per_cm3": 1.181, "short_contacts_between_molecules_Å": {"H···H": 2.08, "C···H": 2.77, "C···C": 3.58}, "space_group": "P-1", "hall_symbol": "-P 1", "cell_Å_and_degrees": [10.828, 11.227, 11.872, 79.79, 84.583, 87.454], "fractional_sites": "Ga 0.1285 0.8011 0.6907; Si 0.2969 0.9675 0.7659; Si 0.2165 0.7734 0.9620; Si 0.2832 0.5558 0.6656; Si 0.1941 0.7130 0.4557; N 0.2170 0.8323 0.8163; N 0.1908 0.6777 0.6053; N 0.9405 0.7567 0.7425; C 0.7581 0.8036 0.8744; C 0.7769 0.6033 0.8120; C 0.7291 0.7884 0.6715; C 0.7057 0.7255 0.7972; C 0.8903 0.8393 0.8233; C 0.9177 0.6276 0.7951; C 0.8703 0.7852 0.6373; C 0.3633 0.9779 0.6115; C 0.4403 0.9795 0.8427; C 0.1932 0.1055 0.7773; C 0.3669 0.6893 0.9996; C 0.0885 0.6668 0.0291; C 0.1898 0.8969 0.0522; C 0.2990 0.4298 0.5778; C 0.2193 0.4787 0.8121; C 0.4425 0.6081 0.6820; C 0.1290 0.8680 0.3992; C 0.3576 0.7144 0.3827; C 0.1000 0.6056 0.3950; H 0.7591 0.7524 0.9629; H 0.6997 0.8857 0.8788; H 0.7506 0.5493 0.7492; H 0.7527 0.5510 0.8983; H 0.6923 0.8827 0.6617; H 0.6806 0.7426 0.6144; H 0.6059 0.7119 0.8207; H 0.8915 0.9314 0.7728; H 0.9552 0.8365 0.8895; H 0.9594 0.6101 0.8773; H 0.9682 0.5714 0.7379; H 0.8976 0.7145 0.5854; H 0.9023 0.8724 0.5881; H 0.4129 0.8931 0.5971; H 0.2932 0.9990 0.5491; H 0.4314 0.0507 0.5921; H 0.5105 0.9109 0.8217; H 0.4268 0.9704 0.9367; H 0.4797 0.0693 0.8087; H 0.1587 0.1090 0.8672; H 0.1118 0.1052 0.7281; H 0.2432 0.1896 0.7428; H 0.3628 0.6528 0.0926; H 0.3859 0.6125 0.9534; H 0.4469 0.7491 0.9786; H 0.9953 0.7104 0.0285; H 0.1068 0.6413 0.1203; H 0.0854 0.5819 0.9955; H 0.0919 0.9293 0.0538; H 0.2483 0.9758 0.0232; H 0.2087 0.8594 0.1416; H 0.2093 0.3863 0.5796; H 0.3642 0.3600 0.6179; H 0.3349 0.4573 0.4875; H 0.1293 0.4371 0.8104; H 0.2087 0.5403 0.8748; H 0.2857 0.4055 0.8438; H 0.4910 0.6450 0.5981; H 0.5011 0.5342 0.7254; H 0.4331 0.6807 0.7340; H 0.0332 0.8870 0.4323; H 0.1296 0.8742 0.3052; H 0.1875 0.9399 0.4152; H 0.4115 0.7840 0.4099; H 0.3545 0.7384 0.2885; H 0.4096 0.6276 0.4003; H 0.0018 0.6094 0.4289; H 0.1330 0.5108 0.4146; H 0.1032 0.6326 0.3008; H 0.0956 0.9265 0.6166"}, "gas": {"Ga(hmds)2(C7H13N)H": {"search": "The learned potential OrbMol-v2 relaxed 40 shaken starts, with any groups turned, and no other isomer tried. DFT relaxed the shape that it has in the crystal's start, and the potential's lowest. They ended within 0.3 kJ/mol.", "ligand_atoms_at_bonding_distance": "Ga has 1 H and 3 N", "dipole_D": 5.78, "structure_Å": "Ga -0.225 0.575 0.163; Si 0.325 0.341 3.051; Si -0.653 -2.275 2.002; Si 2.382 -0.758 -1.056; Si 1.877 2.169 -1.571; N -0.174 -0.634 1.667; N 1.306 0.620 -0.987; N -1.853 0.193 -1.190; C -4.283 -0.379 -1.302; C -2.772 -1.032 -3.174; C -3.347 1.361 -2.824; C -3.895 -0.072 -2.757; C -3.104 0.021 -0.388; C -1.650 -0.965 -2.109; C -2.018 1.418 -2.032; C 1.539 1.706 2.561; C 1.269 -0.642 4.363; C -1.151 1.183 3.873; C 0.821 -3.417 2.311; C -1.669 -3.196 0.688; C -1.805 -2.358 3.505; C 3.582 -0.688 -2.518; C 1.453 -2.374 -1.333; C 3.403 -0.950 0.517; C 0.815 3.644 -1.063; C 3.597 2.586 -0.903; C 1.921 2.222 -3.461; H -4.511 -1.453 -1.196; H -5.190 0.175 -1.014; H -2.387 -0.750 -4.168; H -3.154 -2.062 -3.254; H -4.082 2.066 -2.402; H -3.176 1.661 -3.870; H -4.766 -0.184 -3.421; H -3.281 0.985 0.114; H -2.911 -0.720 0.397; H -1.628 -1.870 -1.493; H -0.656 -0.837 -2.559; H -1.142 1.464 -2.696; H -1.978 2.287 -1.360; H 2.379 1.320 1.964; H 1.070 2.530 2.005; H 1.958 2.132 3.490; H 2.228 -1.010 3.965; H 0.728 -1.496 4.791; H 1.502 0.050 5.191; H -1.867 0.457 4.287; H -1.686 1.808 3.141; H -0.820 1.838 4.696; H 0.466 -4.441 2.516; H 1.481 -3.463 1.431; H 1.432 -3.098 3.167; H -2.639 -2.735 0.450; H -1.895 -4.176 1.145; H -1.139 -3.410 -0.251; H -2.744 -1.816 3.300; H -1.379 -1.941 4.428; H -2.067 -3.410 3.708; H 3.045 -0.722 -3.479; H 4.218 -1.589 -2.467; H 4.251 0.184 -2.532; H 1.028 -2.430 -2.348; H 0.642 -2.525 -0.610; H 2.154 -3.219 -1.221; H 4.026 -0.062 0.709; H 4.075 -1.823 0.442; H 2.748 -1.102 1.389; H -0.203 3.627 -1.478; H 1.315 4.544 -1.461; H 0.732 3.763 0.027; H 3.552 2.730 0.189; H 3.952 3.531 -1.348; H 4.357 1.819 -1.106; H 0.931 1.981 -3.884; H 2.646 1.520 -3.896; H 2.188 3.236 -3.805; H -0.821 1.959 0.608"}}}, "run_times": ["r²SCAN single point on a molecule, to choose its spin, in VASP (77 atoms): 77 s on 32 vCPUs (AMD EPYC).", "rev-vdW-DF2 relaxation of a crystal and its cell in VASP (154 atoms): 698 s on 16 vCPUs (AMD EPYC).", "single points on a crystal, up to r²SCAN+rVV10, in VASP (154 atoms): 968 s on 16 vCPUs (AMD EPYC).", "single points on a crystal, up to PBE0, in VASP (154 atoms): 5,113 s on 32 vCPUs (AMD EPYC).", "rev-vdW-DF2 single point on a molecule in its crystal's shape, in VASP (77 atoms): 114 s on 32 vCPUs (AMD EPYC).", "a search of a molecule's shapes, with the learned potential OrbMol-v2 (77 atoms): 210 s on 8 vCPUs (Intel Xeon).", "rev-vdW-DF2 relaxation of a molecule in VASP, 2 runs (77 atoms): 489 to 673 s each on 32 vCPUs (AMD EPYC).", "single points on a molecule, up to r²SCAN+rVV10, in VASP (77 atoms): 704 s on 32 vCPUs (AMD EPYC).", "single points on a molecule, up to PBE0, in VASP (77 atoms): 329 s on 32 vCPUs (AMD EPYC)."]}